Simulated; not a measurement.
{"formula": "Ti3CoTe", "space_group": "P2_1/m", "property": "electric field gradients and quadrupole couplings", "method": {"name": "r²SCAN", "program": "dft", "known_error": "In our tests on 74 crystals, none a known magnet or with a U, 83 quadrupole couplings lay typically 10% from the measured ones, but small ones can be far off, and in four salts with nearly degenerate d orbitals Fe's Mössbauer splittings were mostly 1.6 to 3 times too large."}, "notes": ["The gradients are for atoms at rest. Vzz is the tensor's principal value of largest size. A coupling is the size of eQVzz/h, for the isotope's tabulated quadrupole moment Q (Stone, IAEA, INDC(NDS)-0833, 2021). A site's number counts its element's sites in the structure's order.", "Spin–orbit coupling is left out, which can move the gradients at and beside Te. In our tests it moved some heavy elements' by next to nothing, and Bi's in Bi₂Se₃ by over half.", "The gradients are those of the magnetic state, whose order, uneven filling of the orbitals or slight distortion can give a site a gradient or an asymmetry that the structure's symmetry forbids. Where it makes a site's atoms differ, the largest is given. An NQR line leaves out the hyperfine field of that order, which would split it."], "caution": "Some of these results are doubtful; see the notes after them.", "structure": {"cell": {"a": 7.041, "b": 3.753, "c": 7.136, "beta": 114.65}, "sites": [["Ti", "2e", 0.0241, 0.25, 0.2113], ["Ti", "2e", 0.3254, 0.25, 0.9145], ["Ti", "2e", 0.6877, 0.25, 0.408], ["Co", "2e", 0.0843, 0.25, 0.5948], ["Te", "2e", 0.6719, 0.25, 0.7993]], "relaxed_in": "r²SCAN", "starting_structure": "a calculated one from the Alexandria database"}, "values": {"sites": {"Ti1": {"Vzz_1e21_V_per_m2": 3.1, "asymmetry": 0.74, "isotope": "49Ti", "quadrupole_coupling_size_MHz": 18.5, "highest_NQR_line_MHz": 3.74}, "Ti2": {"Vzz_1e21_V_per_m2": -3.4, "asymmetry": 0.38, "isotope": "49Ti", "quadrupole_coupling_size_MHz": 20.3, "highest_NQR_line_MHz": 4.28}, "Ti3": {"Vzz_1e21_V_per_m2": 0.79, "asymmetry": 0.38, "isotope": "49Ti", "quadrupole_coupling_size_MHz": 4.74, "highest_NQR_line_MHz": 1.0}, "Co": {"Vzz_1e21_V_per_m2": 4.7, "asymmetry": 0.3, "Vzz_axis": "towards a neighbouring Ti", "isotope": "59Co", "quadrupole_coupling_size_MHz": 47.8, "highest_NQR_line_MHz": 10.1}, "Te": {"Vzz_1e21_V_per_m2": 7.44, "asymmetry": 0.83}}}, "ground_state": {"method": "r²SCAN", "program": "dft", "energy_above_hull_meV_per_atom": 125, "magnetic_order": "ferromagnetic", "kind_of_order_is_decided_in_this_method": false}, "notes_on_the_results": {"notes": ["By Löwdin's projections, Co's d orbitals hold 7.88 electrons, and dxy + dx²−y² − (dxz + dyz)/2 − dz² is +0.07, with z along the axis of Vzz. These counts move charge from anions to cations, so they compare only between sites with like neighbours, and to about 0.03 electron. A positive imbalance makes Vzz more positive, but uneven p orbitals, which aren't counted, often outweigh it.", "At Ti1, Ti2, Ti3 and Te, a coarser mesh of k-points may change the gradient by up to a quarter, or by 0.04 × 10²¹ V/m² where it is small.", "Where the asymmetry is near 1, Vzz's sign and axis say little.", "The remaining notes are on the crystal's structure and ground state.", "The magnetic order is undecided, since the lowest states are too close to rank with confidence. DFT often gives a metal weak moments that the real one lacks, so this one's may not be real."]}, "run_times": {"this_property": ["r²SCAN single point with electric field gradients, 2 runs (10 atoms, spin-polarised): 2.9 min (1,080 k-points) and 4.3 min (2,376 k-points) on 16 vCPUs (AMD EPYC).", "r²SCAN single point (10 atoms, 560 k-points, spin-polarised): 77 s on 16 vCPUs (AMD EPYC).", "Together these used 2.2 vCPU-hours."]}}